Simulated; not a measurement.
{"series": "A molecule breaks one of a surface atom's bonds (the etchant: H₂O; the proton's relay: none; the surface: Si₀.₅Ge₀.₅(100)-(2×1), with one H on each dimer atom; the site: 6; the atom's end groups at first: (OH); the kind of bond: one to the solid; the earlier steps' gas: H₂O)", "what_changes": "the number of earlier steps on that atom, and where an atom has unlike bonds the one that breaks", "about": "These values are gathered from the members' own records, and the series may have further members that aren't given here. A pair of members is compared in the methods that have both. The methods disagree on it if two put it in opposite orders, each by more than any stated margin, and it's otherwise too close to tell if one is within that margin. Signs are counted likewise. A percentage is null where the mean size is within the margin. Agreement between methods doesn't show that they're right.", "quantities": [{"quantity": "the barrier from the lowest earlier minimum on the surface to the saddle, in eV", "methods_and_checks": ["Plane-wave PAW DFT on slabs in VASP 6.6.1, with no zero-point terms. A learned potential proposed the structures, r²SCAN+rVV10 converged them, and any other method is a single point on those. Where 17 saddles from the same search were set against experiments, mostly for small molecules on silicon and metals, r²SCAN+rVV10's energy from the gas was off by 0.38 eV on average (70% of their mean size), and too low in 16. Against seven measured activation energies of eliminations from silanes, halodisilanes and germanes in the gas, r²SCAN+rVV10 with zero-point terms was off by 0.18 eV on average (8%), and missed our mark on the changes between like reactions (0.28 eV off, or about 100% of their mean size). On those molecules ωB97M-V (7%) and CCSD(T) (5%) met our marks. The highest step of one atom's removal didn't predict the measured activation energies of eight whole etches of Si and SiO₂, and missed our mark. Three of those, all by halogens or their atoms, had a stage for which no path to a stable product was found, and the other five were off by 0.8 eV on average (about 80%). These checks, and any counts of repeated searches, are from calculations in our DFT code, another code. The quickest 26 of 28 steps that were searched afresh in both codes had the same sort of outcome, though in one a search found only a part of the path. Their r²SCAN+rVV10 barriers and other energies differed by a mean 0.018 eV (under 2%), and by at most 0.05 eV but for two reaction energies (0.13 and 0.28 eV), whose searches probably found different products. The other 2 weren't compared. RPBE has no dispersion term, so can put a state that dispersion binds, as it does a large adsorbed molecule, far too high. The methods' agreement is therefore also counted without it. A value “on a cluster” is a hybrid's on the slab, corrected to the named method on a cluster that is cut from it, and so isn't independent of that hybrid's."], "members": [{"member": "0, (*GeH)(*Si)₂Si(OH), bond to *GeH (a dimer bond)", "note": "Its own record lists a doubt.", "r²SCAN+rVV10": 1.17, "HSE06-D3(BJ)": 1.23, "rev-vdW-DF2": 1.12, "RPBE": 1.36, "ωB97M-V on a cluster": 1.21}, {"member": "0, (*GeH)(*Si)₂Si(OH), bond to *Si (a back bond)", "note": "Its own record lists a doubt.", "r²SCAN+rVV10": 1.56, "HSE06-D3(BJ)": 1.59, "rev-vdW-DF2": 1.51, "RPBE": 1.68, "ωB97M-V on a cluster": 1.61}, {"member": "1, (*Si)₂Si(OH)₂, bond to *Si (a back bond)", "note": "Its own record lists a doubt.", "r²SCAN+rVV10": 1.3, "CCSD(T) on a cluster": 1.42, "HSE06-D3(BJ)": 1.31, "rev-vdW-DF2": 1.28, "RPBE": 1.42, "ωB97M-V on a cluster": 1.32}, {"member": "2, (*Si)Si(OH)₃, bond to *Si (a back bond)", "note": "Its own record lists a doubt. Earlier steps left its group in a pit, and the value includes the relief of any strain there.", "r²SCAN+rVV10": 1.31, "CCSD(T) on a cluster": 1.37, "HSE06-D3(BJ)": 1.32, "rev-vdW-DF2": 1.29, "RPBE": 1.36, "ωB97M-V on a cluster": 1.29}], "agreement": {"margin": 0.03, "all methods but RPBE and ωB97M-V on a cluster and CCSD(T) on a cluster": {"on_each_member's_sign": {"agree": 4, "disagree": 0}, "on_each_pair's_order": {"agree": 5, "disagree": 0, "too_close_to_tell": 1}}, "all methods": {"on_each_member's_sign": {"agree": 4, "disagree": 0}, "on_each_pair's_order": {"agree": 4, "disagree": 0, "too_close_to_tell": 2}}, "HSE06-D3(BJ) against r²SCAN+rVV10": {"on_each_member's_sign": {"agree": 4, "disagree": 0}, "on_each_pair's_order": {"agree": 5, "disagree": 0, "too_close_to_tell": 1}, "mean_difference": 0.0275, "mean_absolute_difference_as_percent_of_the_mean_size": 2.1, "mean_absolute_difference_in_changes_between_members_as_percent_of_their_mean_size": 14.4}, "rev-vdW-DF2 against r²SCAN+rVV10": {"on_each_member's_sign": {"agree": 4, "disagree": 0}, "on_each_pair's_order": {"agree": 5, "disagree": 0, "too_close_to_tell": 1}, "mean_difference": -0.035, "mean_absolute_difference_as_percent_of_the_mean_size": 2.6, "mean_absolute_difference_in_changes_between_members_as_percent_of_their_mean_size": 10.2}, "RPBE against r²SCAN+rVV10": {"on_each_member's_sign": {"agree": 4, "disagree": 0}, "on_each_pair's_order": {"agree": 4, "disagree": 0, "too_close_to_tell": 2}, "mean_difference": 0.12, "mean_absolute_difference_as_percent_of_the_mean_size": 9.0, "mean_absolute_difference_in_changes_between_members_as_percent_of_their_mean_size": 35.6}, "ωB97M-V on a cluster against r²SCAN+rVV10": {"on_each_member's_sign": {"agree": 4, "disagree": 0}, "on_each_pair's_order": {"agree": 5, "disagree": 0, "too_close_to_tell": 1}, "mean_difference": 0.0225, "mean_absolute_difference_as_percent_of_the_mean_size": 2.4, "mean_absolute_difference_in_changes_between_members_as_percent_of_their_mean_size": 19.5}, "CCSD(T) on a cluster against r²SCAN+rVV10": {"on_each_member's_sign": {"agree": 2, "disagree": 0}, "on_each_pair's_order": {"agree": 0, "disagree": 0, "too_close_to_tell": 1}, "mean_difference": 0.09, "mean_absolute_difference_as_percent_of_the_mean_size": 6.9, "mean_absolute_difference_in_changes_between_members_as_percent_of_their_mean_size": null}}}, {"quantity": "the largest rise on the whole way from the reactants to the products, any desorption included, in eV", "methods_and_checks": ["Plane-wave PAW DFT on slabs in VASP 6.6.1, with no zero-point terms. A learned potential proposed the structures, r²SCAN+rVV10 converged them, and any other method is a single point on those. Where 17 saddles from the same search were set against experiments, mostly for small molecules on silicon and metals, r²SCAN+rVV10's energy from the gas was off by 0.38 eV on average (70% of their mean size), and too low in 16. Against seven measured activation energies of eliminations from silanes, halodisilanes and germanes in the gas, r²SCAN+rVV10 with zero-point terms was off by 0.18 eV on average (8%), and missed our mark on the changes between like reactions (0.28 eV off, or about 100% of their mean size). On those molecules ωB97M-V (7%) and CCSD(T) (5%) met our marks. The highest step of one atom's removal didn't predict the measured activation energies of eight whole etches of Si and SiO₂, and missed our mark. Three of those, all by halogens or their atoms, had a stage for which no path to a stable product was found, and the other five were off by 0.8 eV on average (about 80%). These checks, and any counts of repeated searches, are from calculations in our DFT code, another code. The quickest 26 of 28 steps that were searched afresh in both codes had the same sort of outcome, though in one a search found only a part of the path. Their r²SCAN+rVV10 barriers and other energies differed by a mean 0.018 eV (under 2%), and by at most 0.05 eV but for two reaction energies (0.13 and 0.28 eV), whose searches probably found different products. The other 2 weren't compared. RPBE has no dispersion term, so can put a state that dispersion binds, as it does a large adsorbed molecule, far too high. The methods' agreement is therefore also counted without it. A value “on a cluster” is a hybrid's on the slab, corrected to the named method on a cluster that is cut from it, and so isn't independent of that hybrid's."], "members": [{"member": "0, (*GeH)(*Si)₂Si(OH), bond to *GeH (a dimer bond)", "note": "Its own record lists a doubt.", "r²SCAN+rVV10": 1.17, "HSE06-D3(BJ)": 1.23, "rev-vdW-DF2": 1.12, "RPBE": 1.36, "ωB97M-V on a cluster": 1.21}, {"member": "0, (*GeH)(*Si)₂Si(OH), bond to *Si (a back bond)", "note": "Its own record lists a doubt.", "r²SCAN+rVV10": 1.56, "HSE06-D3(BJ)": 1.59, "rev-vdW-DF2": 1.51, "RPBE": 1.68, "ωB97M-V on a cluster": 1.61}, {"member": "1, (*Si)₂Si(OH)₂, bond to *Si (a back bond)", "note": "Its own record lists a doubt.", "r²SCAN+rVV10": 1.3, "CCSD(T) on a cluster": 1.42, "HSE06-D3(BJ)": 1.31, "rev-vdW-DF2": 1.28, "RPBE": 1.42, "ωB97M-V on a cluster": 1.32}, {"member": "2, (*Si)Si(OH)₃, bond to *Si (a back bond)", "note": "Its own record lists a doubt. Earlier steps left its group in a pit, and the value includes the relief of any strain there.", "r²SCAN+rVV10": 1.31, "CCSD(T) on a cluster": 1.37, "HSE06-D3(BJ)": 1.32, "rev-vdW-DF2": 1.29, "RPBE": 1.36, "ωB97M-V on a cluster": 1.29}], "agreement": {"margin": 0.03, "all methods but RPBE and ωB97M-V on a cluster and CCSD(T) on a cluster": {"on_each_member's_sign": {"agree": 4, "disagree": 0}, "on_each_pair's_order": {"agree": 5, "disagree": 0, "too_close_to_tell": 1}}, "all methods": {"on_each_member's_sign": {"agree": 4, "disagree": 0}, "on_each_pair's_order": {"agree": 4, "disagree": 0, "too_close_to_tell": 2}}, "HSE06-D3(BJ) against r²SCAN+rVV10": {"on_each_member's_sign": {"agree": 4, "disagree": 0}, "on_each_pair's_order": {"agree": 5, "disagree": 0, "too_close_to_tell": 1}, "mean_difference": 0.0275, "mean_absolute_difference_as_percent_of_the_mean_size": 2.1, "mean_absolute_difference_in_changes_between_members_as_percent_of_their_mean_size": 14.4}, "rev-vdW-DF2 against r²SCAN+rVV10": {"on_each_member's_sign": {"agree": 4, "disagree": 0}, "on_each_pair's_order": {"agree": 5, "disagree": 0, "too_close_to_tell": 1}, "mean_difference": -0.035, "mean_absolute_difference_as_percent_of_the_mean_size": 2.6, "mean_absolute_difference_in_changes_between_members_as_percent_of_their_mean_size": 10.2}, "RPBE against r²SCAN+rVV10": {"on_each_member's_sign": {"agree": 4, "disagree": 0}, "on_each_pair's_order": {"agree": 4, "disagree": 0, "too_close_to_tell": 2}, "mean_difference": 0.12, "mean_absolute_difference_as_percent_of_the_mean_size": 9.0, "mean_absolute_difference_in_changes_between_members_as_percent_of_their_mean_size": 35.6}, "ωB97M-V on a cluster against r²SCAN+rVV10": {"on_each_member's_sign": {"agree": 4, "disagree": 0}, "on_each_pair's_order": {"agree": 5, "disagree": 0, "too_close_to_tell": 1}, "mean_difference": 0.0225, "mean_absolute_difference_as_percent_of_the_mean_size": 2.4, "mean_absolute_difference_in_changes_between_members_as_percent_of_their_mean_size": 19.5}, "CCSD(T) on a cluster against r²SCAN+rVV10": {"on_each_member's_sign": {"agree": 2, "disagree": 0}, "on_each_pair's_order": {"agree": 0, "disagree": 0, "too_close_to_tell": 1}, "mean_difference": 0.09, "mean_absolute_difference_as_percent_of_the_mean_size": 6.9, "mean_absolute_difference_in_changes_between_members_as_percent_of_their_mean_size": null}}}, {"quantity": "the saddle's energy from the gas, in eV", "methods_and_checks": ["Plane-wave PAW DFT on slabs in VASP 6.6.1, with no zero-point terms. A learned potential proposed the structures, r²SCAN+rVV10 converged them, and any other method is a single point on those. Where 17 saddles from the same search were set against experiments, mostly for small molecules on silicon and metals, r²SCAN+rVV10's energy from the gas was off by 0.38 eV on average (70% of their mean size), and too low in 16. Against seven measured activation energies of eliminations from silanes, halodisilanes and germanes in the gas, r²SCAN+rVV10 with zero-point terms was off by 0.18 eV on average (8%), and missed our mark on the changes between like reactions (0.28 eV off, or about 100% of their mean size). On those molecules ωB97M-V (7%) and CCSD(T) (5%) met our marks. The highest step of one atom's removal didn't predict the measured activation energies of eight whole etches of Si and SiO₂, and missed our mark. Three of those, all by halogens or their atoms, had a stage for which no path to a stable product was found, and the other five were off by 0.8 eV on average (about 80%). These checks, and any counts of repeated searches, are from calculations in our DFT code, another code. The quickest 26 of 28 steps that were searched afresh in both codes had the same sort of outcome, though in one a search found only a part of the path. Their r²SCAN+rVV10 barriers and other energies differed by a mean 0.018 eV (under 2%), and by at most 0.05 eV but for two reaction energies (0.13 and 0.28 eV), whose searches probably found different products. The other 2 weren't compared. RPBE has no dispersion term, so can put a state that dispersion binds, as it does a large adsorbed molecule, far too high. The methods' agreement is therefore also counted without it. A value “on a cluster” is a hybrid's on the slab, corrected to the named method on a cluster that is cut from it, and so isn't independent of that hybrid's."], "members": [{"member": "0, (*GeH)(*Si)₂Si(OH), bond to *GeH (a dimer bond)", "note": "Its own record lists a doubt.", "r²SCAN+rVV10": 0.66, "HSE06-D3(BJ)": 0.76, "rev-vdW-DF2": 0.66, "RPBE": 1.22, "ωB97M-V on a cluster": 0.76}, {"member": "0, (*GeH)(*Si)₂Si(OH), bond to *Si (a back bond)", "note": "Its own record lists a doubt.", "r²SCAN+rVV10": 1.05, "HSE06-D3(BJ)": 1.12, "rev-vdW-DF2": 1.05, "RPBE": 1.54, "ωB97M-V on a cluster": 1.15}, {"member": "1, (*Si)₂Si(OH)₂, bond to *Si (a back bond)", "note": "Its own record lists a doubt.", "r²SCAN+rVV10": 0.78, "CCSD(T) on a cluster": 0.94, "HSE06-D3(BJ)": 0.81, "rev-vdW-DF2": 0.79, "RPBE": 1.27, "ωB97M-V on a cluster": 0.82}, {"member": "2, (*Si)Si(OH)₃, bond to *Si (a back bond)", "note": "Its own record lists a doubt. Earlier steps left its group in a pit, and the value includes the relief of any strain there.", "r²SCAN+rVV10": 0.86, "CCSD(T) on a cluster": 0.98, "HSE06-D3(BJ)": 0.91, "rev-vdW-DF2": 0.87, "RPBE": 1.17, "ωB97M-V on a cluster": 0.89}], "agreement": {"margin": 0.03, "all methods but RPBE and ωB97M-V on a cluster and CCSD(T) on a cluster": {"on_each_member's_sign": {"agree": 4, "disagree": 0}, "on_each_pair's_order": {"agree": 6, "disagree": 0}}, "all methods": {"on_each_member's_sign": {"agree": 4, "disagree": 0}, "on_each_pair's_order": {"agree": 4, "disagree": 2}}, "HSE06-D3(BJ) against r²SCAN+rVV10": {"on_each_member's_sign": {"agree": 4, "disagree": 0}, "on_each_pair's_order": {"agree": 6, "disagree": 0}, "mean_difference": 0.0625, "mean_absolute_difference_as_percent_of_the_mean_size": 7.5, "mean_absolute_difference_in_changes_between_members_as_percent_of_their_mean_size": 18.4}, "rev-vdW-DF2 against r²SCAN+rVV10": {"on_each_member's_sign": {"agree": 4, "disagree": 0}, "on_each_pair's_order": {"agree": 6, "disagree": 0}, "mean_difference": 0.005, "mean_absolute_difference_as_percent_of_the_mean_size": 0.6, "mean_absolute_difference_in_changes_between_members_as_percent_of_their_mean_size": 3.2}, "RPBE against r²SCAN+rVV10": {"on_each_member's_sign": {"agree": 4, "disagree": 0}, "on_each_pair's_order": {"agree": 4, "disagree": 2}, "mean_difference": 0.462, "mean_absolute_difference_as_percent_of_the_mean_size": 55.2, "mean_absolute_difference_in_changes_between_members_as_percent_of_their_mean_size": 60.0}, "ωB97M-V on a cluster against r²SCAN+rVV10": {"on_each_member's_sign": {"agree": 4, "disagree": 0}, "on_each_pair's_order": {"agree": 6, "disagree": 0}, "mean_difference": 0.0675, "mean_absolute_difference_as_percent_of_the_mean_size": 8.1, "mean_absolute_difference_in_changes_between_members_as_percent_of_their_mean_size": 21.6}, "CCSD(T) on a cluster against r²SCAN+rVV10": {"on_each_member's_sign": {"agree": 2, "disagree": 0}, "on_each_pair's_order": {"agree": 1, "disagree": 0}, "mean_difference": 0.14, "mean_absolute_difference_as_percent_of_the_mean_size": 17.1, "mean_absolute_difference_in_changes_between_members_as_percent_of_their_mean_size": 50.0}}}, {"quantity": "the adsorption energy, in eV", "methods_and_checks": ["Plane-wave PAW DFT on slabs in VASP 6.6.1, with no zero-point terms. A learned potential proposed the structures, r²SCAN+rVV10 converged them, and any other method is a single point on those. Where 17 saddles from the same search were set against experiments, mostly for small molecules on silicon and metals, r²SCAN+rVV10's energy from the gas was off by 0.38 eV on average (70% of their mean size), and too low in 16. Against seven measured activation energies of eliminations from silanes, halodisilanes and germanes in the gas, r²SCAN+rVV10 with zero-point terms was off by 0.18 eV on average (8%), and missed our mark on the changes between like reactions (0.28 eV off, or about 100% of their mean size). On those molecules ωB97M-V (7%) and CCSD(T) (5%) met our marks. The highest step of one atom's removal didn't predict the measured activation energies of eight whole etches of Si and SiO₂, and missed our mark. Three of those, all by halogens or their atoms, had a stage for which no path to a stable product was found, and the other five were off by 0.8 eV on average (about 80%). These checks, and any counts of repeated searches, are from calculations in our DFT code, another code. The quickest 26 of 28 steps that were searched afresh in both codes had the same sort of outcome, though in one a search found only a part of the path. Their r²SCAN+rVV10 barriers and other energies differed by a mean 0.018 eV (under 2%), and by at most 0.05 eV but for two reaction energies (0.13 and 0.28 eV), whose searches probably found different products. The other 2 weren't compared. RPBE has no dispersion term, so can put a state that dispersion binds, as it does a large adsorbed molecule, far too high. The methods' agreement is therefore also counted without it. A value “on a cluster” is a hybrid's on the slab, corrected to the named method on a cluster that is cut from it, and so isn't independent of that hybrid's."], "members": [{"member": "0, (*GeH)(*Si)₂Si(OH), bond to *GeH (a dimer bond)", "note": "Its own record lists a doubt.", "r²SCAN+rVV10": -0.51, "HSE06-D3(BJ)": -0.48, "rev-vdW-DF2": -0.47, "RPBE": -0.14, "ωB97M-V on a cluster": -0.46}, {"member": "0, (*GeH)(*Si)₂Si(OH), bond to *Si (a back bond)", "note": "Its own record lists a doubt.", "r²SCAN+rVV10": -0.51, "HSE06-D3(BJ)": -0.48, "rev-vdW-DF2": -0.47, "RPBE": -0.14, "ωB97M-V on a cluster": -0.45}, {"member": "1, (*Si)₂Si(OH)₂, bond to *Si (a back bond)", "note": "Its own record lists a doubt.", "r²SCAN+rVV10": -0.53, "CCSD(T) on a cluster": -0.48, "HSE06-D3(BJ)": -0.5, "rev-vdW-DF2": -0.49, "RPBE": -0.16, "ωB97M-V on a cluster": -0.49}, {"member": "2, (*Si)Si(OH)₃, bond to *Si (a back bond)", "note": "Its own record lists a doubt. Earlier steps left its group in a pit, and the value includes the relief of any strain there.", "r²SCAN+rVV10": -0.45, "CCSD(T) on a cluster": -0.38, "HSE06-D3(BJ)": -0.41, "rev-vdW-DF2": -0.42, "RPBE": -0.19, "ωB97M-V on a cluster": -0.4}], "agreement": {"margin": 0.03, "all methods but RPBE and ωB97M-V on a cluster and CCSD(T) on a cluster": {"on_each_member's_sign": {"agree": 4, "disagree": 0}, "on_each_pair's_order": {"agree": 3, "disagree": 0, "too_close_to_tell": 3}}, "all methods": {"on_each_member's_sign": {"agree": 4, "disagree": 0}, "on_each_pair's_order": {"agree": 0, "disagree": 2, "too_close_to_tell": 4}}, "HSE06-D3(BJ) against r²SCAN+rVV10": {"on_each_member's_sign": {"agree": 4, "disagree": 0}, "on_each_pair's_order": {"agree": 3, "disagree": 0, "too_close_to_tell": 3}, "mean_difference": 0.0325, "mean_absolute_difference_as_percent_of_the_mean_size": 6.5, "mean_absolute_difference_in_changes_between_members_as_percent_of_their_mean_size": 12.5}, "rev-vdW-DF2 against r²SCAN+rVV10": {"on_each_member's_sign": {"agree": 4, "disagree": 0}, "on_each_pair's_order": {"agree": 3, "disagree": 0, "too_close_to_tell": 3}, "mean_difference": 0.0375, "mean_absolute_difference_as_percent_of_the_mean_size": 7.5, "mean_absolute_difference_in_changes_between_members_as_percent_of_their_mean_size": 12.5}, "RPBE against r²SCAN+rVV10": {"on_each_member's_sign": {"agree": 4, "disagree": 0}, "on_each_pair's_order": {"agree": 0, "disagree": 2, "too_close_to_tell": 4}, "mean_difference": 0.343, "mean_absolute_difference_as_percent_of_the_mean_size": 68.5, "mean_absolute_difference_in_changes_between_members_as_percent_of_their_mean_size": 137.5}, "ωB97M-V on a cluster against r²SCAN+rVV10": {"on_each_member's_sign": {"agree": 4, "disagree": 0}, "on_each_pair's_order": {"agree": 3, "disagree": 0, "too_close_to_tell": 3}, "mean_difference": 0.05, "mean_absolute_difference_as_percent_of_the_mean_size": 10.0, "mean_absolute_difference_in_changes_between_members_as_percent_of_their_mean_size": 25.0}, "CCSD(T) on a cluster against r²SCAN+rVV10": {"on_each_member's_sign": {"agree": 2, "disagree": 0}, "on_each_pair's_order": {"agree": 1, "disagree": 0}, "mean_difference": 0.06, "mean_absolute_difference_as_percent_of_the_mean_size": 12.2, "mean_absolute_difference_in_changes_between_members_as_percent_of_their_mean_size": 25.0}}}, {"quantity": "the reaction energy, in eV", "methods_and_checks": ["Plane-wave PAW DFT on slabs in VASP 6.6.1, with no zero-point terms. A learned potential proposed the structures, r²SCAN+rVV10 converged them, and any other method is a single point on those. Where 17 saddles from the same search were set against experiments, mostly for small molecules on silicon and metals, r²SCAN+rVV10's energy from the gas was off by 0.38 eV on average (70% of their mean size), and too low in 16. Against seven measured activation energies of eliminations from silanes, halodisilanes and germanes in the gas, r²SCAN+rVV10 with zero-point terms was off by 0.18 eV on average (8%), and missed our mark on the changes between like reactions (0.28 eV off, or about 100% of their mean size). On those molecules ωB97M-V (7%) and CCSD(T) (5%) met our marks. The highest step of one atom's removal didn't predict the measured activation energies of eight whole etches of Si and SiO₂, and missed our mark. Three of those, all by halogens or their atoms, had a stage for which no path to a stable product was found, and the other five were off by 0.8 eV on average (about 80%). These checks, and any counts of repeated searches, are from calculations in our DFT code, another code. The quickest 26 of 28 steps that were searched afresh in both codes had the same sort of outcome, though in one a search found only a part of the path. Their r²SCAN+rVV10 barriers and other energies differed by a mean 0.018 eV (under 2%), and by at most 0.05 eV but for two reaction energies (0.13 and 0.28 eV), whose searches probably found different products. The other 2 weren't compared. RPBE has no dispersion term, so can put a state that dispersion binds, as it does a large adsorbed molecule, far too high. The methods' agreement is therefore also counted without it. A value “on a cluster” is a hybrid's on the slab, corrected to the named method on a cluster that is cut from it, and so isn't independent of that hybrid's."], "members": [{"member": "0, (*GeH)(*Si)₂Si(OH), bond to *GeH (a dimer bond)", "note": "Its own record lists a doubt.", "r²SCAN+rVV10": -1.03, "HSE06-D3(BJ)": -0.89, "rev-vdW-DF2": -0.89, "RPBE": -0.35, "ωB97M-V on a cluster": -1.06}, {"member": "0, (*GeH)(*Si)₂Si(OH), bond to *Si (a back bond)", "note": "Its own record lists a doubt.", "r²SCAN+rVV10": -0.5, "HSE06-D3(BJ)": -0.31, "rev-vdW-DF2": -0.39, "RPBE": 0.06, "ωB97M-V on a cluster": -0.52}, {"member": "1, (*Si)₂Si(OH)₂, bond to *Si (a back bond)", "note": "Its own record lists a doubt.", "r²SCAN+rVV10": -0.94, "CCSD(T) on a cluster": -0.92, "HSE06-D3(BJ)": -0.77, "rev-vdW-DF2": -0.8, "RPBE": -0.38, "ωB97M-V on a cluster": -0.99}, {"member": "2, (*Si)Si(OH)₃, bond to *Si (a back bond)", "note": "Its own record lists a doubt. Earlier steps left its group in a pit, and the value includes the relief of any strain there.", "r²SCAN+rVV10": -1.04, "CCSD(T) on a cluster": -1.04, "HSE06-D3(BJ)": -0.83, "rev-vdW-DF2": -0.85, "RPBE": -1.52, "ωB97M-V on a cluster": -1.05}], "agreement": {"margin": 0.03, "all methods but RPBE and ωB97M-V on a cluster and CCSD(T) on a cluster": {"on_each_member's_sign": {"agree": 4, "disagree": 0}, "on_each_pair's_order": {"agree": 5, "disagree": 0, "too_close_to_tell": 1}}, "all methods": {"on_each_member's_sign": {"agree": 3, "disagree": 1}, "on_each_pair's_order": {"agree": 4, "disagree": 1, "too_close_to_tell": 1}}, "HSE06-D3(BJ) against r²SCAN+rVV10": {"on_each_member's_sign": {"agree": 4, "disagree": 0}, "on_each_pair's_order": {"agree": 5, "disagree": 0, "too_close_to_tell": 1}, "mean_difference": 0.177, "mean_absolute_difference_as_percent_of_the_mean_size": 20.2, "mean_absolute_difference_in_changes_between_members_as_percent_of_their_mean_size": 13.5}, "rev-vdW-DF2 against r²SCAN+rVV10": {"on_each_member's_sign": {"agree": 4, "disagree": 0}, "on_each_pair's_order": {"agree": 5, "disagree": 0, "too_close_to_tell": 1}, "mean_difference": 0.145, "mean_absolute_difference_as_percent_of_the_mean_size": 16.5, "mean_absolute_difference_in_changes_between_members_as_percent_of_their_mean_size": 14.0}, "RPBE against r²SCAN+rVV10": {"on_each_member's_sign": {"agree": 3, "disagree": 1}, "on_each_pair's_order": {"agree": 4, "disagree": 0, "too_close_to_tell": 2}, "mean_difference": 0.33, "mean_absolute_difference_as_percent_of_the_mean_size": 65.0, "mean_absolute_difference_in_changes_between_members_as_percent_of_their_mean_size": 203.5}, "ωB97M-V on a cluster against r²SCAN+rVV10": {"on_each_member's_sign": {"agree": 4, "disagree": 0}, "on_each_pair's_order": {"agree": 5, "disagree": 0, "too_close_to_tell": 1}, "mean_difference": -0.0275, "mean_absolute_difference_as_percent_of_the_mean_size": 3.1, "mean_absolute_difference_in_changes_between_members_as_percent_of_their_mean_size": 7.6}, "CCSD(T) on a cluster against r²SCAN+rVV10": {"on_each_member's_sign": {"agree": 2, "disagree": 0}, "on_each_pair's_order": {"agree": 1, "disagree": 0}, "mean_difference": 0.01, "mean_absolute_difference_as_percent_of_the_mean_size": 1.0, "mean_absolute_difference_in_changes_between_members_as_percent_of_their_mean_size": 20.0}}}]}